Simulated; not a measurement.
{"material": "amorphous SiO₂/largely crystalline HfO₂ with an oxide layer of 50% Sr and 50% Zr, at 10.9×10¹⁴ cations/cm²", "family": "thinner and thicker dipole layers between amorphous silica and largely crystalline hafnia", "design": {"dopant": "Zr", "codopant": "Sr", "share": 50, "cations": 12}, "added_cations_1e14_per_cm2": {"Sr": 5.44, "Zr": 5.44}, "method": "Learned potentials made this structure. NEP89 quenched the two films, and PET-MAD relaxed them, and then, with every mass set to 25 u, melted the middle of the stack at 5000 K, held it at 3200 K for 4.5 ps, cooled it to 1400 K in 9 ps and then to 100 K, and relaxed it. r²SCAN at 500 eV (PAW, Γ point, dipole correction) then relaxed it for up to 12 steps, towards 0.12 eV/Å. Atoms tagged 0 stayed where the potentials put them, and those tagged 2 moved as one body. The undoped stacks' and crystalline oxides' values were calculated beforehand in the DFT code, with the same PAW files. A threshold shift is the vacuum step of a blank, which is the same stack with a layer of HfO₂, less this stack's. The blank's layer has as many cations as this one. What HSE06 adds to the blank is taken from a blank with eight. No cell was tested for whether bonds still join the silica to the hafnia.", "check_against_measurements": "At this dose the method failed its check. With La, Al and Y, mean shifts from the blank were 0.37 V off, where predicting no shift gives 0.29, though the three came out in the measured order. From the stack with no layer, which wasn't the check's zero, they were 0.20 V off. The measured values were interpolated or scaled from other doses, and the other elements and quantities are unchecked at this one. Measured with Sr alone, in other stacks: the most negative of five caps of unknown dose (Kirsch et al., Applied Physics Letters, 2008), whose shifts were 0.25 to 0.6 V in size (Sivasubramani et al., VLSI Symposium 2007). No measured shift was compared for Zr.", "limits": "There is no silicon channel, gate metal or fixed charge, and the layer was put at the interface by hand. The potentials have no explicit long-range electrostatics. PET-MAD's energies favour large dipoles more than r²SCAN's do, so it probably exaggerates differences between layers. The slab's free faces can set its gap. The melt's height is fixed by an assumed volume for each oxide, which the added thickness mostly repeats.", "note": "This is one small glass. Its step scatters from glass to glass by 0.6 to 1.2 V, depending on the layer, so only the mean of many is a prediction. A state's shares are as the DFT code divides it among the atoms, and another division would give other shares.", "zero_of_the_shifts": "The blank only adds HfO₂ to HfO₂, which should shift nothing, yet its vacuum step lies 0.41 ± 0.05 V from that of the stack with no layer, for an unknown cause. So the zero of these shifts is unsure by about that much, and those from the blank were mostly more negative than the measured ones.", "threshold_shift_of_all_cells_V": {"mean": -0.906, "standard_error": 0.074, "cells": 127, "mean_from_the_stack_with_no_layer": -0.501}, "r2SCAN": {"vacuum_step_hafnia_less_silica_eV": -1.662, "slab_gap_eV": 3.887, "highest_filled_state_shares": {"Si": 0.05, "O": 0.93, "Hf": 0.0, "Sr": 0.01, "Zr": 0.01}, "lowest_empty_state_shares": {"Si": 0.0, "O": 0.44, "Hf": 0.51, "Sr": 0.02, "Zr": 0.03}, "threshold_shift_V": -0.453, "largest_force_left_eV_per_angstrom": 0.081, "dopants": {"Sr": {"effective_coordination_number": 6.21, "oxygen_bond_angstrom": 2.563, "share_of_its_oxygens_on_Si": 0.36, "share_of_its_oxygens_on_Hf": 0.67}, "Zr": {"effective_coordination_number": 4.7, "oxygen_bond_angstrom": 2.043, "share_of_its_oxygens_on_Si": 0.41, "share_of_its_oxygens_on_Hf": 0.45}}, "Si_O_Si_bridges": 40, "oxygens_on_one_Si": 16, "O_O_bonds": 0}, "structure_from_the_learned_potentials": {"cell_angstrom": [10.5, 10.5, 31.0], "elements": "Si O Si O Si O Si Si O O O Si O Si O O O Si O O O O Si O Si O O O O Si O O O O O O Si Si Si Si Si O O O O O Si O O O O O O O O O Si O O O Si Si O O O Si O Si O O Si Si O O Hf Hf O O Hf O Hf O O O O Hf Hf O Hf O Hf O O Hf O O O O O Hf O Hf O O O O Hf O O O O Hf O O Hf O O Hf Hf O O Hf O Hf Hf O Hf O O O Hf O O O Hf O O O O O O Hf Hf O O Sr O O O O O Zr O Zr Zr O O Sr O Sr O Zr O O Sr Sr O O O O Zr Zr Sr O", "tags": "010100001111110111111101100110010010111010000111100000100001010011010010121221122121122112221112211121211111221211112211122212121221221222121222111111111111111111111111111111", "positions_angstrom": [[3.743, 9.258, 7.539], [6.259, 2.384, 11.015], [0.996, 9.025, 6.697], [3.896, 1.677, 11.105], [5.669, 6.847, 7.705], [3.729, 0.395, 7.752], [1.188, 6.043, 6.378], [9.689, 3.949, 6.146], [10.402, 0.345, 12.155], [3.173, 8.866, 14.583], [0.174, 4.45, 12.934], [8.724, 1.076, 9.567], [4.451, 4.3, 10.778], [3.9, 4.888, 12.204], [6.398, 7.084, 9.13], [6.415, 8.144, 14.65], [7.748, 3.726, 12.666], [0.355, 5.037, 14.514], [0.28, 4.587, 10.226], [0.85, 8.728, 10.746], [7.346, 4.556, 10.127], [2.657, 0.114, 12.628], [3.985, 4.706, 6.499], [3.881, 6.394, 15.809], [2.406, 1.196, 11.377], [5.349, 4.508, 5.573], [6.988, 3.467, 7.407], [8.939, 10.096, 10.209], [1.98, 0.333, 10.053], [10.188, 5.199, 8.812], [9.614, 4.097, 7.774], [4.513, 8.478, 16.928], [8.946, 6.193, 9.096], [3.477, 3.138, 6.738], [0.286, 9.786, 14.48], [4.702, 2.614, 8.819], [7.577, 3.29, 11.11], [3.32, 7.922, 15.963], [4.825, 2.772, 10.413], [4.295, 1.884, 7.435], [1.074, 4.164, 11.6], [2.595, 9.152, 6.389], [4.532, 5.652, 7.749], [8.241, 4.316, 5.441], [0.747, 9.041, 8.308], [2.309, 5.242, 11.832], [9.983, 0.46, 13.724], [9.439, 8.413, 12.414], [4.672, 6.313, 12.549], [8.18, 1.117, 6.403], [0.695, 7.567, 6.031], [9.844, 1.242, 8.412], [0.072, 10.287, 6.209], [0.232, 5.026, 5.56], [2.757, 0.983, 15.086], [2.716, 5.594, 5.974], [6.854, 4.629, 6.256], [5.634, 1.477, 6.622], [7.288, 1.22, 8.814], [1.534, 2.584, 11.55], [9.772, 1.103, 6.761], [9.906, 9.459, 11.358], [5.046, 8.304, 7.202], [3.22, 8.6, 8.932], [8.801, 2.306, 10.641], [7.533, 6.179, 9.967], [6.85, 6.189, 6.765], [1.777, 9.303, 9.52], [0.929, 5.877, 7.989], [10.278, 2.436, 5.962], [3.465, 10.474, 14.061], [7.044, 1.832, 7.317], [1.053, 0.382, 17.139], [2.986, 3.075, 23.546], [5.442, 1.39, 20.271], [1.737, 6.567, 25.133], [5.84, 4.822, 25.556], [9.25, 6.42, 19.956], [2.809, 10.263, 21.403], [0.59, 4.818, 25.559], [1.738, 3.069, 25.132], [6.8, 1.38, 21.732], [8.235, 3.069, 23.547], [6.929, 7.829, 17.885], [8.654, 9.537, 16.088], [9.649, 8.317, 24.028], [6.987, 3.07, 25.133], [7.421, 2.801, 15.932], [2.726, 3.142, 21.373], [0.593, 8.318, 25.553], [4.4, 8.321, 24.028], [5.514, 10.071, 23.743], [4.182, 4.79, 21.842], [5.374, 4.649, 19.711], [9.891, 8.429, 18.046], [0.592, 1.32, 25.556], [8.234, 6.573, 23.546], [9.279, 1.373, 21.785], [4.02, 6.174, 19.676], [5.9, 6.801, 16.498], [3.033, 4.823, 25.505], [7.994, 6.623, 21.506], [0.263, 6.566, 23.743], [1.387, 9.463, 20.296], [0.653, 6.575, 14.706], [5.697, 5.174, 17.754], [7.903, 10.091, 21.428], [9.471, 8.263, 21.894], [0.265, 3.07, 23.742], [2.984, 10.069, 23.545], [3.937, 0.056, 19.708], [9.65, 4.818, 24.03], [1.581, 4.831, 21.925], [6.84, 5.032, 21.028], [1.367, 2.251, 16.062], [3.718, 8.297, 21.749], [8.284, 1.323, 25.504], [1.736, 10.068, 25.13], [10.405, 8.204, 19.985], [4.193, 1.372, 21.92], [1.329, 6.626, 20.081], [9.65, 1.32, 24.029], [5.842, 1.32, 25.558], [6.986, 6.57, 25.132], [8.1, 3.001, 21.365], [3.034, 8.32, 25.503], [2.933, 6.395, 21.405], [3.034, 1.322, 25.498], [6.886, 8.246, 21.344], [8.281, 4.821, 25.501], [4.4, 4.821, 24.029], [9.299, 4.741, 21.975], [8.285, 8.32, 25.505], [8.234, 10.071, 23.547], [0.17, 4.9, 20.457], [5.513, 3.07, 23.744], [2.984, 6.57, 23.546], [5.842, 8.323, 25.555], [9.094, 9.816, 19.879], [0.261, 10.069, 23.743], [1.553, 3.664, 19.687], [4.402, 1.32, 24.027], [6.988, 10.07, 25.134], [5.513, 6.572, 23.741], [9.298, 3.44, 19.753], [3.85, 0.425, 17.26], [6.349, 0.064, 16.827], [6.494, 5.582, 14.934], [7.44, 6.7, 11.496], [4.077, 3.862, 13.379], [3.008, 2.807, 17.019], [7.952, 9.619, 18.021], [8.642, 1.097, 18.083], [8.434, 2.912, 17.79], [6.905, 10.105, 15.025], [9.38, 4.632, 15.098], [1.695, 1.442, 21.429], [0.276, 1.294, 19.474], [10.34, 2.988, 17.248], [2.31, 5.132, 17.568], [10.415, 1.91, 14.4], [6.476, 6.65, 13.25], [5.066, 0.183, 14.175], [4.194, 3.028, 19.849], [5.113, 8.379, 19.544], [4.903, 3.647, 15.468], [8.337, 0.708, 13.894], [1.473, 4.154, 15.303], [1.928, 8.004, 16.766], [6.763, 2.877, 19.506], [8.58, 3.026, 14.339], [0.291, 9.207, 16.413], [1.375, 7.816, 12.949], [6.622, 10.324, 19.68]]}, "structure_after_r2SCAN": {"cell_angstrom": [10.5, 10.5, 31.0], "elements": "Si O Si O Si O Si Si O O O Si O Si O O O Si O O O O Si O Si O O O O Si O O O O O O Si Si Si Si Si O O O O O Si O O O O O O O O O Si O O O Si Si O O O Si O Si O O Si Si O O Hf Hf O O Hf O Hf O O O O Hf Hf O Hf O Hf O O Hf O O O O O Hf O Hf O O O O Hf O O O O Hf O O Hf O O Hf Hf O O Hf O Hf Hf O Hf O O O Hf O O O Hf O O O O O O Hf Hf O O Sr O O O O O Zr O Zr Zr O O Sr O Sr O Zr O O Sr Sr O O O O Zr Zr Sr O", "tags": "010100001111110111111101100110010010111010000111100000100001010011010010121221122121122112221112211121211111221211112211122212121221221222121222111111111111111111111111111111", "positions_angstrom": [[3.743, 9.258, 7.539], [6.21, 2.382, 11.026], [0.996, 9.025, 6.697], [3.858, 1.609, 11.075], [5.669, 6.847, 7.705], [3.729, 0.395, 7.752], [1.188, 6.043, 6.378], [9.689, 3.949, 6.146], [10.42, 0.314, 12.033], [3.116, 8.745, 14.488], [0.069, 4.365, 12.908], [8.72, 1.064, 9.561], [4.339, 4.249, 10.743], [3.831, 4.806, 12.191], [6.398, 7.084, 9.13], [6.413, 7.898, 14.536], [7.671, 3.805, 12.605], [0.235, 4.937, 14.502], [0.262, 4.563, 10.218], [0.859, 8.675, 10.712], [7.296, 4.535, 10.048], [2.617, -0.009, 12.517], [3.985, 4.706, 6.499], [3.838, 6.235, 15.619], [2.36, 1.142, 11.336], [5.349, 4.508, 5.573], [6.988, 3.467, 7.407], [8.92, 10.062, 10.15], [1.924, 0.329, 9.989], [10.188, 5.199, 8.812], [9.614, 4.097, 7.774], [4.46, 8.279, 16.819], [8.946, 6.193, 9.096], [3.477, 3.138, 6.738], [0.286, 9.704, 14.338], [4.702, 2.614, 8.819], [7.524, 3.295, 11.059], [3.28, 7.751, 15.83], [4.77, 2.732, 10.413], [4.295, 1.884, 7.435], [1.016, 4.103, 11.598], [2.595, 9.152, 6.389], [4.532, 5.652, 7.749], [8.241, 4.316, 5.441], [0.747, 9.041, 8.308], [2.233, 5.19, 11.887], [9.975, 0.377, 13.596], [9.413, 8.401, 12.342], [4.651, 6.196, 12.508], [8.18, 1.117, 6.403], [0.695, 7.567, 6.031], [9.844, 1.242, 8.412], [0.072, 10.287, 6.209], [0.232, 5.026, 5.56], [2.821, 0.899, 14.941], [2.716, 5.594, 5.974], [6.854, 4.629, 6.256], [5.634, 1.477, 6.622], [7.288, 1.22, 8.814], [1.504, 2.54, 11.532], [9.772, 1.103, 6.761], [9.91, 9.418, 11.273], [5.046, 8.304, 7.202], [3.22, 8.6, 8.932], [8.759, 2.287, 10.657], [7.527, 6.159, 9.936], [6.85, 6.189, 6.765], [1.781, 9.285, 9.507], [0.929, 5.877, 7.989], [10.278, 2.436, 5.962], [3.453, 10.33, 13.923], [7.044, 1.832, 7.317], [1.029, 0.173, 16.934], [2.814, 2.841, 23.348], [5.331, 1.156, 20.103], [1.565, 6.333, 24.934], [5.669, 4.588, 25.358], [9.135, 6.195, 19.75], [2.685, 10.023, 21.204], [0.419, 4.584, 25.36], [1.566, 2.835, 24.934], [6.671, 1.145, 21.562], [8.064, 2.835, 23.348], [6.877, 7.607, 17.73], [8.617, 9.32, 15.879], [9.477, 8.083, 23.83], [6.816, 2.836, 24.934], [7.351, 2.596, 15.764], [2.589, 2.907, 21.172], [0.421, 8.084, 25.354], [4.228, 8.087, 23.83], [5.343, 9.837, 23.544], [4.039, 4.557, 21.647], [5.251, 4.404, 19.542], [9.817, 8.243, 17.85], [0.421, 1.086, 25.357], [8.063, 6.338, 23.347], [9.152, 1.145, 21.588], [3.89, 5.936, 19.487], [5.839, 6.579, 16.357], [2.862, 4.589, 25.306], [7.876, 6.393, 21.302], [0.091, 6.332, 23.544], [1.272, 9.223, 20.103], [0.434, 6.5, 14.656], [5.577, 4.952, 17.607], [7.772, 9.856, 21.22], [9.341, 8.027, 21.697], [0.094, 2.836, 23.544], [2.812, 9.835, 23.346], [3.835, -0.194, 19.538], [9.478, 4.584, 23.831], [1.436, 4.601, 21.739], [6.707, 4.821, 20.841], [1.332, 2.098, 15.926], [3.593, 8.055, 21.563], [8.113, 1.089, 25.306], [1.564, 9.834, 24.931], [10.284, 7.975, 19.785], [4.058, 1.134, 21.734], [1.213, 6.395, 19.871], [9.478, 1.086, 23.83], [5.67, 1.086, 25.359], [6.814, 6.336, 24.933], [7.981, 2.762, 21.172], [2.863, 8.086, 25.304], [2.797, 6.163, 21.204], [2.862, 1.087, 25.299], [6.763, 8.013, 21.145], [8.11, 4.587, 25.302], [4.228, 4.587, 23.831], [9.158, 4.517, 21.778], [8.113, 8.086, 25.306], [8.062, 9.837, 23.348], [0.05, 4.674, 20.265], [5.342, 2.836, 23.545], [2.813, 6.336, 23.347], [5.671, 8.088, 25.357], [8.98, 9.585, 19.688], [0.089, 9.835, 23.544], [1.446, 3.45, 19.498], [4.23, 1.086, 23.828], [6.816, 9.836, 24.935], [5.342, 6.338, 23.543], [9.188, 3.212, 19.574], [3.79, 0.216, 17.115], [6.3, -0.173, 16.583], [6.459, 5.322, 14.878], [7.477, 6.646, 11.47], [4.019, 3.73, 13.315], [2.944, 2.641, 16.914], [7.873, 9.407, 17.808], [8.52, 0.89, 17.911], [8.36, 2.71, 17.618], [6.901, 9.888, 14.798], [9.293, 4.456, 15.101], [1.574, 1.206, 21.213], [0.176, 1.047, 19.254], [10.27, 2.729, 17.108], [2.294, 5.008, 17.46], [10.398, 1.827, 14.265], [6.489, 6.387, 13.184], [5.065, -0.041, 13.947], [4.08, 2.781, 19.677], [5.018, 8.137, 19.374], [4.865, 3.379, 15.372], [8.33, 0.612, 13.747], [1.386, 4.071, 15.258], [1.886, 7.784, 16.631], [6.646, 2.648, 19.337], [8.518, 2.907, 14.208], [0.248, 8.982, 16.221], [1.293, 7.647, 12.866], [6.512, 10.104, 19.48]]}, "run_times": ["melt and quench of 2 cells with the learned potential PET-MAD, 64 runs (174 atoms): 2,868 to 5,263 s each on 4 vCPUs (AMD EPYC, Intel Xeon).", "r²SCAN relaxation, 127 runs (174 atoms): 126 to 1,047 s each on 16 vCPUs (AMD EPYC, Intel Xeon).", "HSE06 single point, 4 runs (174 atoms): 421 to 773 s each on 16 vCPUs (AMD EPYC)."]}